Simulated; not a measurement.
{"formula": "Pr2Fe2O3S2", "space_group": "I4/mmm", "property": "orbital make-up of the electronic states", "method": {"name": "r²SCAN, with Löwdin's projections of the states", "program": "our DFT code", "known_error": "In our tests on 61 crystals, our DFT code and VASP agreed within 0.05 eV on a centre and 1 point on a share nine times in ten, but another choice of orbitals often changes a share by 10 to 60% of itself, and typically moves a centre by 0.1 eV, or by 0.3 for an early metal's d and 0.7 for a metal's p."}, "notes": ["Our DFT code projects the states on free atoms' orbitals, made orthogonal by Löwdin's method, and our own script averages over energy, so counts and shares are approximate.", "A shell's centre is the mean energy of the middle 80% of its filled states, over all its element's atoms, and its marks are the means around their 10% and 90% points. Its count includes its share of the bonds, so a formally empty shell has one too.", "What a shell has below the lowest energy that is counted, as in the 2s bands of N, O and F, is left out, so its count can be short.", "Energies are from the valence-band top, and states are counted down to −12 eV. A shell may have gaps between its marks, so its centre is a mean and needn't be a level. Weight in a distant band can pull a mark far out, and the centre too.", "The shares of the highest filled and the lowest empty state are means over any states that are degenerate with them. Those within 0.3 eV can differ, since a flatter band nearby can outweigh that state.", "The rest of the states lies in shells that aren't named, such as most elements' outer s, or in no orbital, as between the atoms. Most metals' empty p shells aren't projected on, so their neighbours' counts and shares take in part of that weight.", "The d shell of Pr is wide enough to take in part of the neighbours' states, so its weight in the filled states can be too high.", "The remaining notes are on the crystal's structure and ground state.", "Pr is calculated as trivalent, with its 4f electrons held in the core, so their moment and levels are left out. Its PAW file is pslibrary's, regenerated with an added f projector that was set by agreement with VASP.", "Pr's filled 4f level can really lie above the anions' bands, and narrow the gap greatly.", "r²SCAN can choose the wrong magnetic order, or give one to a crystal that really has none.", "r²SCAN puts the magnetic metals Cr, Fe and Co too low in energy beside many of their compounds, so this crystal's energy above the hull may be too high."], "caution": "The crystal's structure or ground state is in some doubt; see the notes after the results.", "structure": {"cell": {"a": 4.009, "c": 17.925}, "sites": [["Pr", "4e", 0, 0, 0.1815], ["Fe", "4c", 0, 0.5, 0], ["O", "2a", 0, 0, 0], ["O", "4d", 0, 0.5, 0.25], ["S", "4e", 0, 0, 0.4069]], "relaxed_in": "r²SCAN", "starting_structure": "a calculated one from the Materials Project"}, "values": {"filled_shells": {"Pr 5d": {"electrons_per_atom": 1.3, "centre_eV": -3.9, "lower_mark_eV": -5.0, "upper_mark_eV": -2.4}, "Fe 3d": {"electrons_per_atom": 6.3, "centre_eV": -3.09, "lower_mark_eV": -5.8, "upper_mark_eV": -0.5}, "O 2p": {"electrons_per_atom": 4.9, "centre_eV": -3.95, "lower_mark_eV": -6.7, "upper_mark_eV": -2.2}, "S 3p": {"electrons_per_atom": 4.9, "centre_eV": -3.32, "lower_mark_eV": -5.3, "upper_mark_eV": -1.2}}, "shares_within_0.3_eV_of_the_valence_band_top_percent": {"Fe 3d": 88, "S 3p": 6, "O 2p": 1, "Pr 5d": 1, "the rest": 3}, "shares_within_0.3_eV_of_the_conduction_band_bottom_percent": {"Fe 3d": 87, "O 2p": 8, "S 3p": 2, "the rest": 3}, "shares_of_the_highest_filled_state_percent": {"Fe 3d": 96, "S 3p": 2, "the rest": 2}, "shares_of_the_lowest_empty_state_percent": {"Fe 3d": 83, "O 2p": 9, "S 3p": 4, "the rest": 4}}, "ground_state": {"method": "r²SCAN", "program": "our DFT code", "energy_above_hull_meV_per_atom": 55, "magnetic_order_without_4f_moments": "antiferromagnetic"}, "notes_on_the_results": {"notes": ["The remaining notes are on the crystal's structure and ground state.", "Without a U, the gap in r²SCAN of a compound with moments on an open d shell can be several times too narrow."]}, "run_times": {"this_property": ["Our DFT code, r²SCAN single point with density of states (36 atoms, 4×4×4 k-mesh, 7×7×7 k-mesh for the density of states, spin-polarised): 2.9 min on 16 vCPUs (AMD EPYC)."]}}